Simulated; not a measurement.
{"formula": "AgPaV2O8", "space_group": "P-3m1", "property": "band gap", "method": {"name": "HSE06, without phonons or spin–orbit coupling, but for the values that name the coupling", "program": "dft", "known_error": "In our three tests on gaps that end in an empty f level, HSE06 without spin–orbit coupling lay 0 to 1.1 eV above the measured optical gap."}, "notes": ["The change that spin–orbit coupling makes to the gap is from HSE06 made self-consistent with it.", "The remaining notes are on the crystal's structure and ground state.", "Few compounds of Pa have been made, so a missing competing phase is likelier than usual."], "values": {"band_gap_eV": 4.04, "gap_type": "indirect", "valence_top_at": "Γ", "conduction_bottom_at": "A", "least_direct_gap_eV": 4.08, "least_direct_gap_at": "Γ", "band_gap_with_spin_orbit_eV": 3.93, "gap_type_with_spin_orbit": "indirect, but nearly direct", "least_direct_gap_with_spin_orbit_eV": 3.95}, "structure": {"cell": {"a": 5.829, "c": 6.519}, "sites": [["Ag", "1a", 0, 0, 0], ["Pa", "1b", 0, 0, 0.5], ["V", "2d", "1/3", "2/3", 0.206], ["O", "2d", "1/3", "2/3", 0.9607], ["O", "6i", 0.169, 0.831, 0.2958]], "relaxed_in": "r²SCAN", "starting_structure": "a calculated one from the Alexandria database"}, "ground_state": {"method": "r²SCAN", "program": "dft", "energy_above_hull_meV_per_atom": 41, "band_gap_eV": 2.7, "band_gap_with_spin_orbit_eV": 2.57, "magnetic_order": "none"}, "run_times": {"this_property": ["HSE06 single point with band energies (12 atoms, 4×4×4 k-mesh, bands at 2 k-points): 57 s on 16 vCPUs (Intel Xeon).", "HSE06 single point (12 atoms, 18 k-points): 20 s on 16 vCPUs (Intel Xeon).", "HSE06+SOC single point (12 atoms, 18 k-points): 66 s on 16 vCPUs (Intel Xeon).", "Together these used 38 vCPU-minutes."]}}